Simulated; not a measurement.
{"formula": "CsYP2Se7", "space_group": "C2", "property": "relaxed structure and formation energy", "method": {"name": "r²SCAN+rVV10", "program": "dft"}, "notes": ["The hull is built from a list of measured and predicted phases of these elements, in the same method. Most of those were relaxed by a learned potential and then loosely by DFT, which in a few left the potential's cell as it was.", "In our tests the cohesive energies of 22 transition metals missed by 0.4 eV per atom on average, and a compound carries its elements' errors in proportion.", "A label such as Se1 counts that element's sites, in the structure's order.", "Our list of phases has no other structure of this formula, so none was compared.", "The gap in r²SCAN+rVV10 is typically 20 to 30% too narrow, by our tests."], "caution": "Some of these results are doubtful; see the notes after them.", "values": {"formation_energy_eV_per_atom": -0.843, "energy_above_hull_meV_per_atom": 37, "cohesive_energy_eV_per_atom": 3.67, "band_gap_eV": 1.56, "gap_is_direct": true, "least_direct_gap_eV": 1.56, "density_g_per_cm3": 4.16, "volume_Å3_per_atom": 30.34, "magnetic_order": "none", "dimensions_of_bonding": 3, "is_polar": true, "nearest_neighbours_Å": {"P–Se": 2.18, "Y–Se": 2.85, "Cs–Se": 3.66}, "neighbours": {"Cs": "12 Se at 3.66 to 4.48 Å [2 more Se at 4.88 Å]", "Y": "6 Se (2 at 2.85, 2 at 2.86 and 2 at 2.87 Å)", "P": "4 Se (2 at 2.18, 1 at 2.19 and 1 at 2.31 Å)", "Se1": "2 P at 2.31 Å (103° apart) and 2 Cs at 3.66 Å", "Se2": "1 P at 2.18 Å, 1 Y at 2.86 Å and 1 Cs at 3.73 Å", "Se3": "1 P at 2.19 Å, 1 Y at 2.85 Å and 2 Cs at 3.90 and 4.20 Å", "Se4": "1 P at 2.18 Å, 1 Y at 2.87 Å and 2 Cs at 3.94 and 4.48 Å"}, "shortest_distances_of_other_pairs_Å": {"Cs–P": 4.43}, "lowest_mixture_of_other_formulas": [{"formula": "CsYP2Se6", "space_group": "P2_12_12_1", "share_of_atoms": 0.909, "formation_energy_eV_per_atom": -0.968, "structure_is_by_analogy": true}, {"formula": "Se", "share_of_atoms": 0.091}], "energy_above_that_mixture_meV_per_atom": 37}, "structure": {"cell": {"a": 9.386, "b": 10.512, "c": 6.865, "beta": 99.85}, "sites": [["Cs", "2a", 0, 0, 0], ["Y", "2b", 0, 0.6137, 0.5], ["P", "4c", 0.1917, 0.2588, 0.5993], ["Se", "2b", 0, 0.1222, 0.5], ["Se", "4c", 0.1226, 0.4172, 0.7658], ["Se", "4c", 0.1645, 0.6412, 0.1895], ["Se", "4c", 0.2141, 0.7962, 0.6638]], "relaxed_in": "r²SCAN+rVV10", "before_relaxation": {"source": "a calculated one from the Open Quantum Materials Database", "space_group": "C2", "cell": {"a": 9.504, "b": 10.719, "c": 7.287, "beta": 101.33}, "sites": [["Cs", "2a", 0, 0, 0], ["Y", "2b", 0, 0.577, 0.5], ["P", "4c", 0.195, 0.2245, 0.596], ["Se", "2b", 0, 0.0911, 0.5], ["Se", "4c", 0.1298, 0.3825, 0.7544], ["Se", "4c", 0.1601, 0.6041, 0.2054], ["Se", "4c", 0.2131, 0.7604, 0.6535]]}}, "notes_on_the_results": {"notes": ["DFT reaches this structure both by itself and after a learned potential has taken the relaxation's first steps. No distortion of lower symmetry was looked for, except any that an order of spins or orbitals brings, so the crystal may be unstable against one.", "The crystal's relaxation moved far from the starting structure.", "Through its 6 Se, Y shares edges with 2 P, and corners with 2 P. Through its 4 Se, P shares an edge with 1 Y, and corners with 1 Y and 1 P (P–Se–P 103°). That count leaves out Cs.", "The formation energy is relative to bcc Cs, hcp Y (ferromagnetic in r²SCAN+rVV10, unlike the real metal; the moments lower that metal by about 40 meV per Y atom), black P (measured enthalpies usually start from red P or else from white P, which lies higher) and trigonal Se.", "No moments survive from a start with parallel spins.", "The band gap is direct, at Γ."], "on_the_method": {"known_error": "On compounds with a large volume per atom in our tests, it missed measured formation enthalpies by 0.06 eV per atom and volumes by 1.7% on average. Its competing phases and elements may have used any of our builds. Put on one zero, their energies agreed within 0.13 meV per atom in nine of ten, but about one magnetic run in fifty ended in another state."}}, "run_times": {"relaxation_and_ground_state": ["The learned potential PET-MAD, first guess at the structure, which DFT may not use (11 atoms): 11 s on 4 vCPUs (Intel Xeon).", "r²SCAN+rVV10 single point, 2 runs (11 atoms, 32 k-points, spin-polarised): 34 to 38 s each on 4 vCPUs (Intel Xeon).", "r²SCAN+rVV10 single point (11 atoms, 120 k-points): 12 s on 16 vCPUs (Intel Xeon).", "r²SCAN+rVV10 relaxation, 2 runs (11 atoms): 11 s (36 k-points, 2 steps) and 21 s (32 k-points, 12 steps) on 16 vCPUs (Intel Xeon).", "r²SCAN+rVV10 relaxation (11 atoms, 16 k-points, 10 steps): 18 s on 4 vCPUs (AMD EPYC).", "r²SCAN+rVV10 single point with band energies (11 atoms, 36 k-points, bands at 72 k-points): 21 s on 16 vCPUs (Intel Xeon).", "r²SCAN+rVV10 single point with band energies (11 atoms, 36 k-points, bands at 5 k-points): 34 s on 4 vCPUs (Intel Xeon).", "Together these used 26 vCPU-minutes."]}}